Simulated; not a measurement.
{"formula": "Ba6Ag2Ga", "space_group": "Fmmm", "property": "electric field gradients and quadrupole couplings", "method": {"name": "r²SCAN+rVV10", "program": "dft", "known_error": "These runs use the DFT code's usual PAW data, as the ground state did."}, "notes": ["The gradients are for atoms at rest. Vzz is the tensor's principal value of largest size. A coupling is the size of eQVzz/h, for the isotope's tabulated quadrupole moment Q (Stone, IAEA, INDC(NDS)-0833, 2021). A site's number counts its element's sites in the structure's order.", "The gradients are those of the magnetic state, whose order, uneven filling of the orbitals or slight distortion can give a site a gradient or an asymmetry that the structure's symmetry forbids. Where it makes a site's atoms differ, the largest is given. An NQR line leaves out the hyperfine field of that order, which would split it."], "caution": "Some of these results are doubtful; see the notes after them.", "structure": {"cell": {"a": 5.816, "b": 15.251, "c": 17.374}, "sites": [["Ba", "8h", 0, 0.3749, 0], ["Ba", "16m", 0, 0.1252, 0.1653], ["Ag", "8i", 0, 0, 0.3342], ["Ga", "4a", 0, 0, 0]], "relaxed_in": "r²SCAN+rVV10", "starting_structure": "a calculated one from the Alexandria database"}, "values": {"sites": {"Ba1": {"Vzz_1e21_V_per_m2": -3.13, "asymmetry": 0.71, "isotope": "137Ba", "quadrupole_coupling_size_MHz": 17.9, "highest_NQR_line_MHz": 9.64}, "Ba2": {"Vzz_1e21_V_per_m2": -2.36, "asymmetry": 0.42, "isotope": "137Ba", "quadrupole_coupling_size_MHz": 13.5, "highest_NQR_line_MHz": 6.94}, "Ag": {"Vzz_1e21_V_per_m2": 0.45, "asymmetry": 0.95}, "Ga": {"Vzz_1e21_V_per_m2": -0.83, "asymmetry": 0.61, "Vzz_axis": "along c", "isotope": "69Ga", "quadrupole_coupling_size_MHz": 3.44, "highest_NQR_line_MHz": 1.82}}}, "ground_state": {"method": "r²SCAN+rVV10", "program": "dft", "energy_above_hull_meV_per_atom": null, "magnetic_order": "ferromagnetic", "kind_of_order_is_decided_in_this_method": false}, "notes_on_the_results": {"notes": ["At Ba1, Ba2 and Ag, a coarser mesh of k-points may change the gradient by up to a quarter, or by 0.04 × 10²¹ V/m² where it is small.", "Where the asymmetry is near 1, Vzz's sign and axis say little.", "The remaining notes are on the crystal's structure and ground state.", "The magnetic order is undecided, since no order with opposed spins was tried. DFT often gives a metal weak moments that the real one lacks, so this one's may not be real.", "We don't give the energy above the hull, which is in doubt."]}, "run_times": {"this_property": ["r²SCAN+rVV10 single point with electric field gradients (9 atoms, 1,029 k-points, spin-polarised): 3.6 min on 16 vCPUs (Intel Xeon).", "r²SCAN+rVV10 single point with electric field gradients on a coarser k-mesh as a check (9 atoms, 648 k-points, spin-polarised): 6.0 min on 16 vCPUs (Intel Xeon).", "Together these used 2.6 vCPU-hours."]}}